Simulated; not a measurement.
{"formula": "Gd3Cu2CmO8", "space_group": "P4mm", "property": "magnetic ground state among collinear orders", "method": {"name": "r²SCAN+U (U = 3 eV on Cu)", "program": "dft", "known_error": "It can choose the wrong order, or give one to a crystal that really has none, and on three antiferromagnets of divalent Cu in our tests, r²SCAN with a U made the strongest coupling 1.3 to 1.9 times the measured one."}, "notes": ["The moments are spins alone, and a site's is that within a sphere whose radius is about 0.4 of its atom's shortest bond.", "A label such as Gd1 counts that element's sites, in the structure's order.", "The values with spin–orbit coupling rest on a further run, with no atom moved and the spins started along c. All the others leave it out.", "Nearly all the compounds of Cm from which the hull is built are copies of like elements' compounds, so a missing competing phase is likelier than usual.", "The fillings of the 5f orbitals in these states weren't compared, so some of the difference between them may not be a coupling of the spins.", "In our tests on ten oxides and oxychlorides of divalent Cu, the gap in r²SCAN with a U missed measured ones by 0.4 eV on average, and was from 1.0 too narrow to 0.4 too wide."], "caution": "Some of these results are doubtful; see the notes after them.", "structure": {"cell": {"a": 3.897, "c": 11.918}, "sites": [["Gd", "1a", 0, 0, 0], ["Gd", "1a", 0, 0, 0.2975], ["Gd", "1b", 0.5, 0.5, 0.4958], ["Cu", "1a", 0, 0, 0.6438], ["Cu", "1b", 0.5, 0.5, 0.1481], ["Cm", "1b", 0.5, 0.5, 0.7968], ["O", "2c", 0.5, 0, 0.1477], ["O", "2c", 0.5, 0, 0.3961], ["O", "2c", 0.5, 0, 0.6434], ["O", "2c", 0.5, 0, 0.9002]], "relaxed_in": "r²SCAN+U (U = 3 eV on Cu)", "starting_structure": "a guess, made by putting other elements into another crystal's structure, with its cell estimated from like compounds, by learned potentials and a fit to DFT's volumes"}, "values": {"magnetic_order": "antiferromagnetic", "kind_of_order_is_decided_in_this_method": true, "net_moment_μB_per_formula_unit": 0.0, "site_moments_μB": {"Gd1": [6.85, -6.85], "Gd2": [6.85, -6.85], "Gd3": [6.85, -6.85], "Cu1": [0.56, -0.56], "Cu2": [0.56, -0.56], "Cm": [6.32, -6.32]}, "with_spin_orbit": {"sizes_of_spin_moments_μB": {"Gd": 6.82, "Cu": 0.54, "Cm": 6.12}}, "without_it_on_the_same_k_points": {"sizes_of_spin_moments_μB": {"Gd": 6.85, "Cu": 0.56, "Cm": 6.32}}, "list_of_orders": [{"order": "the ground state's order (spins opposed in half of the Cm–Cu1 pairs at 3.28 Å, all of the Cu1–Cu1 pairs at 3.90 Å, all of the Cu2–Cu2 pairs at 3.90 Å, all of the Gd1–Gd2 pairs at 3.52 Å, all of the Cu1–Gd2 pairs at 4.13 Å and all of the Cu2–Gd3 pairs at 4.13 Å)", "energy_meV_per_magnetic_atom": -48}, {"order": "spins opposed in half of the Cm–Cu1 pairs at 3.28 Å, all of the Cu1–Cu1 pairs at 3.90 Å, all of the Cu2–Cu2 pairs at 3.90 Å, all of the Gd1–Gd2 pairs at 3.52 Å, none of the Cu1–Gd2 pairs at 4.13 Å and all of the Cu2–Gd3 pairs at 4.13 Å", "energy_meV_per_magnetic_atom": -48}, {"order": "spins opposed in half of the Cm–Cu1 pairs at 3.28 Å, all of the Cu1–Cu1 pairs at 3.90 Å, all of the Cu2–Cu2 pairs at 3.90 Å, all of the Gd1–Gd2 pairs at 3.52 Å, all of the Cu1–Gd2 pairs at 4.13 Å and none of the Cu2–Gd3 pairs at 4.13 Å", "energy_meV_per_magnetic_atom": -48}, {"order": "Cm opposed to Gd (0.1 μB on Cu)", "energy_meV_per_magnetic_atom": -3.0}, {"order": "parallel spins (0.1 μB on Cu)", "energy_meV_per_magnetic_atom": 0}]}, "ground_state": {"method": "r²SCAN+U", "program": "dft", "energy_above_hull_meV_per_atom": 7}, "notes_on_the_results": {"notes": ["By their coarse meshes of k-points, the list's energies can be several meV off.", "Cu and Cm spins are opposed in half of the Cm–Cu1 pairs at 3.30 Å and in all of the Cm–Cm pairs at 3.90 Å. Gd spins are opposed in all of the Gd1–Gd2 pairs at 3.55 Å and in half of the Gd2–Gd3 pairs at 3.63 Å. The pairs of Cu and Cm spins that O bridges at over 140° are Cu–O–Cu at 3.90 Å (180°), all opposed.", "This is the lowest state found from 46 collinear starts. The list's distances and energies, per Gd or Cu or Cm atom, are from rougher runs with fewer k-points, on the structure relaxed from parallel spins. With the two compared states relaxed and with the full k-points, this state lies 51 meV per Gd or Cu or Cm atom below parallel spins. The list leaves out further states, from −48 up.", "The electrons with a U may settle in several states, and this is the lowest that a search found in this cell."]}}